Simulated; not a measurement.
{"formula": "Cu2U3O8(CO3)2(OH)2·4H2O", "space_group": "P-1", "property": "Bader charges", "method": {"name": "r²SCAN+U+rVV10 (U = 3 eV on Cu), with Bader's analysis of the density", "program": "our DFT code", "known_error": "In our tests on over 100 crystals, our DFT code's and VASP's mean charges of an element differed by 0.01 e in the median, and by about 0.3 e at most, in perchlorates, where our DFT code's match a calculation with all the electrons."}, "notes": ["Sites are numbered by element in the order of the structure's list, and are given only where an element's atoms differ by 0.05 e or more.", "A Bader charge is not an oxidation state: in a salt it's usually smaller, and in an alloy it also counts how the atoms share the space.", "Our own script averages the atoms' charges, and gives any maximum of the density on a bond between two like atoms of a non-metal or metalloid to those atoms.", "The values leave out spin–orbit coupling.", "The remaining notes are on the crystal's structure and ground state.", "In our tests on ten oxides and oxychlorides of divalent Cu, the gap in r²SCAN with a U missed measured ones by 0.4 eV on average, and was from 1.0 too narrow to 0.4 too wide.", "With spin–orbit coupling a gap in r²SCAN+U+rVV10 is usually too narrow, so it needn't be nearer the real one than the gap without.", "r²SCAN+U+rVV10 can choose the wrong magnetic order, or give one to a crystal that really has none."], "caution": "The crystal's structure or ground state is in some doubt; see the notes after the results.", "values": {"mean_charges_e": {"Cu": 1.32, "U": 3.07, "H": 0.64, "C": 2.4, "O": -1.15}, "charges_of_unlike_sites_e": {"O1": -1.0, "O2": -1.25, "O3": -1.28, "O4": -1.28, "O5": -1.21, "O6": -1.23, "O7": -1.13, "O8": -0.99, "O9": -1.22, "O10": -0.94}, "mean_basin_volumes_Å3": {"Cu": 9.8, "U": 14.2, "H": 1.7, "C": 3.3, "O": 15.3}}, "structure": {"cell": {"a": 6.898, "b": 7.715, "c": 7.722, "alpha": 90.09, "beta": 94.32, "gamma": 91.59}, "sites": [["Cu", "2i", 0.2643, 0.4939, 0.4965], ["U", "1a", 0, 0, 0], ["U", "2i", 0.4834, 0.8033, 0.862], ["H", "2i", 0.1667, 0.2206, 0.6685], ["H", "2i", 0.1826, 0.7741, 0.3207], ["H", "2i", 0.3234, 0.8226, 0.4875], ["H", "2i", 0.3679, 0.1837, 0.6], ["H", "2i", 0.4742, 0.4597, 0.7573], ["C", "2i", 0.0278, 0.3187, 0.23], ["O", "2i", -0.0045, 0.8627, 0.1946], ["O", "2i", 0.0359, 0.4455, 0.3345], ["O", "2i", 0.1352, 0.742, 0.8409], ["O", "2i", 0.178, 0.2392, 0.1857], ["O", "2i", 0.2511, 0.2495, 0.5749], ["O", "2i", 0.2865, 0.7311, 0.4022], ["O", "2i", 0.3154, 0.991, 0.0129], ["O", "2i", 0.4452, 0.9318, 0.665], ["O", "2i", 0.4615, 0.5592, 0.679], ["O", "2i", 0.4819, 0.3268, 0.9459]], "relaxed_in": "r²SCAN+U+rVV10 (U = 3 eV on Cu)", "starting_structure": "a calculated one from the Materials Project"}, "ground_state": {"method": "r²SCAN+U+rVV10", "program": "our DFT code", "energy_above_hull_meV_per_atom": 0, "magnetic_order": "ferromagnetic", "kind_of_order_is_decided_in_this_method": false}, "notes_on_the_results": {"notes": ["The basins leave out 4% of the cell, where the density is under 0.001 electrons per bohr³.", "The remaining notes are on the crystal's structure and ground state.", "The magnetic order is undecided, since the lowest states are too close to rank with confidence.", "The gap depends on the order: in r²SCAN+U+rVV10 and on the same k-points, another state, with opposed spins and no net moment, has a gap that is 0.05 eV wider."]}, "run_times": {"this_property": ["Our DFT code, r²SCAN+U+rVV10 single point with Bader charges (37 atoms, 120 k-points, spin-polarised): 2.4 min on 16 vCPUs (AMD EPYC)."]}}